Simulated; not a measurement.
{"property": "binding energies and charge levels of a defect pair", "host": "monoclinic HfO₂", "formula": "HfO2", "space_group": "P2_1/c", "defect": "Al on a site of Hf next to Y on a site of Hf", "symbol": "Al_Hf–Y_Hf", "method": "The defects' values and the gaps are calculated by DFT, and not measured. The main ones are the hybrid HSE06's, with PBE0's and r²SCAN's beside them where those were obtained. The program is the DFT code, a plane-wave PAW code, at 420 eV, with one mean-value k-point in each supercell. In every functional the cell is held at r²SCAN's lattice, and the host's sites and the distances between them are r²SCAN's. At each charge r²SCAN relaxed many starts in the small cell (sites, bonds made or broken, spins and random moves), and the best of those in the main cell. HSE06 then relaxed the best few at the charges that might be stable, with further starts where a carrier might settle on one atom. PBE0, whose gap is wider, relaxed HSE06's lowest states again. Charged cells have Kumagai and Oba's correction (Phys. Rev. B 89, 195205), by our own code, with the static permittivity. Band edges are the perfect crystal's in the same functional, a hybrid's from a coarse mesh plus r²SCAN's change to a fine one, and they aren't shifted to the measured gap. As a check of the size, r²SCAN's lowest structures were relaxed again in the large cell. There is no spin–orbit coupling, dispersion term or vibrational energy. Each run's spin is collinear and fixed. Open shells with no net spin were tried only on dangling bonds in a covalent crystal, or where some moments had turned over by themselves. Holes on separate anions were mostly tried only with parallel spins, so their net spin is undecided.", "known_error": "Against 60 measured levels of pairs, most of them in Si and none a deep one in an oxide, this method's HSE06 missed by 0.09 eV on average and by at most 0.42, so close levels or spins may be in the wrong order, and 14 of the 60 came out metastable or at or beyond a band's edge. Against 18 measured binding energies HSE06 missed by 0.21 eV on average and by at most 0.74, nearly always binding too strongly. Other functionals' values weren't checked against measurements. Levels in wide-gap oxides and nitrides are probably less sure, since they move with the share of exact exchange. The large cell moved about 95% of r²SCAN's levels and bindings by 0.09 eV or less, though it tends to move a layered host's further. Searching 61 defects again, with three times the random moves, found a lower state in HSE06 for 5 of them, by 0.2 to 0.5 eV, and at 7 of 183 stable charges.", "definitions": "The two parts are nearest neighbours of their kinds of site, and an interstitial lies beside its partner or on an atom beside it. A binding energy is the separate parts' energy less the pair's, so it's positive where they attract. At a fixed charge the parts share it in the cheapest way that their counted states allow, which may leave a hole (h⁺) or an electron (e⁻) to the crystal. At a given Fermi level each has its own stable charge, and electrons come and go at that level. A neutral defect is the lowest of its neutral state and its charged ones with their carriers given to the crystal, at the band's edge or self-trapped. Each charge has the lowest sites, shape and spin that were found for it, so a level may join states on unlike sites. Levels are thermodynamic. Stable charges, structures and unlabelled values are HSE06's. A level at or just beyond an edge is of a localised state, and may lie inside the real gap, above all where HSE06's is too narrow. Another functional's values are for the same charges, from its own valence band, and may lie outside its own gap. They're left out where no such state was obtained in it, or its lowest isn't counted. A state isn't counted if a carrier has over 30% of its weight spread on the far half of the atoms, so shallow, hydrogen-like levels are missing, and such a donor or acceptor shows as charged across the gap. Nor is one in which the host breaks down at an extreme charge, by joining its anions with more holes than the parts bring or by further atoms leaving their sites, though most that have a milder charge's shape do count, as do most pairs with v_O at +2. Such states weren't searched in full. A state's energy is its cell's less the perfect cell's, with its electrons exchanged at the valence band's top and no reservoir for its atoms. Its nearest atoms are in Å from its middle. An atom's moment is the spin in its share of the cell, which can be a neighbour's dangling bond's. A small v is a vacancy.", "notes_with_values_in_HSE06_unless_they_name_another_method": ["Some of these results are doubtful; see the notes after them."], "band_gap_eV": {"HSE06": 5.69, "PBE0": 6.45, "r2SCAN": 4.59}, "binding_energies": {"at_fixed_charge": [{"reaction": "Al_Hf(+1) + Y_Hf(-1) → Al_Hf–Y_Hf(0)", "doubt": "Undecided, since in HSE06 it would move by -1.0 eV with the rearranged states that aren't counted.", "binding_eV": {"HSE06": 1.7, "PBE0": 1.7}}, {"reaction": "Al_Hf(-1) + Y_Hf(-1) → Al_Hf–Y_Hf(-2)", "binding_eV": {"HSE06": 0.08, "PBE0": 0.08, "r2SCAN": 0.09, "r2SCAN_in_the_large_cell": 0.06}}], "by_fermi_level_in_HSE06": [{"fermi_level": "the host's own trapped hole's", "reaction": "Al_Hf(+1) + Y_Hf(+1) + 2 e⁻ → Al_Hf–Y_Hf(0)", "doubt": "Undecided, since in HSE06 it would move by -2.1 eV with the rearranged states that aren't counted.", "binding_eV": {"HSE06": 1.19}}, {"fermi_level": "mid-gap", "reaction": "Al_Hf(-1) + Y_Hf(-1) → Al_Hf–Y_Hf(-2)", "binding_eV": {"HSE06": 0.08}}, {"fermi_level": "the conduction band's bottom", "reaction": "Al_Hf(-1) + Y_Hf(-1) → Al_Hf–Y_Hf(-2)", "binding_eV": {"HSE06": 0.08}}], "between_neutral_defects_in_HSE06": {"binding_eV": {"HSE06": 1.71}, "with_their_carriers_in_the_crystal": []}, "further_apart_in_r2SCAN": {"charge": -2, "about": "Some pairings beyond nearest neighbours, on the nearest pair's kinds of site, each relaxed once at its spin, with no search. A negative energy means that it's bound more strongly.", "pairings": [{"sites_apart_Å": 4.54, "energy_above_the_nearest_pair_eV": {"r2SCAN": 0.22}}]}}, "stable_charges_in_HSE06": [0, -2], "charge_transition_levels": [{"transition": "(0/-2)", "above_valence_band_eV": {"HSE06": 1.47, "PBE0": 1.85, "r2SCAN": 0.63, "r2SCAN_in_the_large_cell": 0.65}, "below_conduction_band_in_HSE06_eV": 4.22}], "levels_of_metastable_charges_between": [{"transition": "(0/-1)", "above_valence_band_eV": {"HSE06": 1.67, "r2SCAN": 0.62}, "below_conduction_band_in_HSE06_eV": 4.02}, {"transition": "(-1/-2)", "above_valence_band_eV": {"HSE06": 1.27, "r2SCAN": 0.64}, "below_conduction_band_in_HSE06_eV": 4.41}], "parts_alone": {"Al_Hf": {"stable_charges_in_HSE06": [1, 0, -1], "charge_transition_levels": [{"transition": "(+1/0)", "above_valence_band_eV": {"HSE06": 0.48, "PBE0": 0.86}, "below_conduction_band_in_HSE06_eV": 5.21}, {"transition": "(0/-1)", "above_valence_band_eV": {"HSE06": 0.84, "PBE0": 1.22, "r2SCAN": 0.19, "r2SCAN_in_the_large_cell": 0.19}, "below_conduction_band_in_HSE06_eV": 4.85}]}, "Y_Hf": {"stable_charges_in_HSE06": [1, 0, -1], "charge_transition_levels": [{"transition": "(+1/0)", "above_valence_band_eV": {"HSE06": 0.25, "PBE0": 0.63}, "below_conduction_band_in_HSE06_eV": 5.44}, {"transition": "(0/-1)", "above_valence_band_eV": {"HSE06": 0.47, "PBE0": 0.85}, "below_conduction_band_in_HSE06_eV": 5.22}]}}, "states": [{"method": "HSE06", "charge": 0, "stable_for_fermi_levels_eV": [0.0, 1.47], "net_spin_μB": 0, "structure": "One O lies between the sites, with 1 O at 1.46 Å, 1 Al at 1.89 Å and 2 Hf at 2.21 to 2.86 Å. One Al lies 0.47 Å from a 7-fold site of Hf, with 5 O at 1.79 to 2.00 Å. One Y lies on a 7-fold site of Hf, with 6 O at 2.14 to 2.30 Å. A 3-fold site of O is empty, 1.12 Å from the O, 2.41 Å from the Al and 2.08 Å from the Y.", "energy_eV": {"HSE06": 27061.399}, "of_which_Kumagai_Oba_correction_eV": 0, "nearest_atoms": ["O -0.93 -0.10 -0.47", "Al -1.03 -1.59 0.69", "Y 1.86 1.38 0.04", "O -2.17 -0.04 -1.23", "O 0.63 -2.28 0.70", "O -2.11 -2.73 1.65", "O -0.35 -0.55 2.14", "O -1.75 -2.58 -0.89", "O 0.57 2.92 0.78", "O 2.52 -0.15 1.48", "Hf -0.65 1.05 -2.34", "O 1.02 2.03 -1.91", "O 3.43 2.55 -1.02", "O 2.99 2.47 1.69", "O 2.94 -0.22 -1.22", "O -2.76 -0.07 1.46", "O 0.54 -0.51 -2.88", "O -1.71 2.52 -0.99", "Hf -3.29 1.41 0.08"], "next_state_found": {"method": "HSE06", "higher_by_eV": {"HSE06": 0.35}, "net_spin_μB": 0, "structure": "One O lies between the sites, with 1 O at 1.47 Å, 1 Al at 1.84 Å and 1 Y at 2.53 Å. One Al lies 0.58 Å from a 7-fold site of Hf, with 5 O at 1.77 to 2.27 Å. One Y lies on a 7-fold site of Hf, with 7 O at 2.15 to 2.53 Å. A 3-fold site of O is empty, 1.02 Å from the O, 2.47 Å from the Al and 1.99 Å from the Y."}}, {"method": "HSE06", "charge": -1, "stable_for_fermi_levels_eV": null, "net_spin_μB": 1, "structure": "One Al lies 0.33 Å from a 7-fold site of Hf, with 6 O at 1.85 to 2.16 Å. One Y lies on a 7-fold site of Hf, with 7 O at 2.14 to 2.52 Å. Those two atoms are 3.93 Å apart. Its largest moments, in μB, are 0.55 on O and 0.42 on O.", "energy_eV": {"HSE06": 27063.065}, "of_which_Kumagai_Oba_correction_eV": 0.365}, {"method": "HSE06", "charge": -2, "stable_for_fermi_levels_eV": [1.47, 5.69], "net_spin_μB": 0, "structure": "One Al lies on a 7-fold site of Hf, with 6 O at 1.86 to 2.12 Å. One Y lies on a 7-fold site of Hf, with 7 O at 2.16 to 2.42 Å. Those two atoms are 3.74 Å apart.", "energy_eV": {"HSE06": 27064.338}, "of_which_Kumagai_Oba_correction_eV": 0.913, "nearest_atoms": ["Al -1.32 -1.29 0.29", "Y 1.32 1.29 -0.29", "O -0.55 0.12 -0.63", "O 0.24 -2.29 0.43", "O -0.69 -0.56 1.97", "O -2.09 -2.48 -1.22", "O -2.47 -2.71 1.31", "O -2.95 -0.14 1.01", "O 0.23 3.01 0.45", "O 2.17 -0.16 1.17", "O 0.61 2.07 -2.26", "O 2.59 -0.22 -1.55", "O 3.04 2.54 -1.35", "O 2.60 2.48 1.37", "O -2.84 0.05 -1.75"], "next_state_found": {"method": "HSE06", "higher_by_eV": {"HSE06": 0.1}, "net_spin_μB": 0, "structure": "One Y lies on a 7-fold site of Hf, with 7 O at 2.15 to 2.47 Å. One Al lies on a 7-fold site of Hf, with 6 O at 1.86 to 2.15 Å. Those two atoms are 4.00 Å apart."}}], "search": {"charges_tried": [-4, -3, -2, -1, 0, 1], "r2SCAN_relaxations_in_the_small_cell": 385, "r2SCAN_relaxations_in_the_main_cell": 27, "HSE06_relaxations": 26}, "host_crystal": {"lattice": "relaxed in r²SCAN", "primitive_cell_Å": ["5.1140 0.0000 -0.0063", "0.0000 5.1815 0.0000", "-0.8642 0.0000 5.2243"], "atoms_Å": ["Hf 0.8923 0.2168 1.5230", "Hf 3.3574 4.9648 3.6950", "Hf 3.7896 2.8075 1.0828", "Hf 0.4602 2.3740 4.1351", "O -0.1845 3.8465 2.7241", "O 4.4343 1.3350 2.4938", "O 4.0022 1.2557 5.1060", "O 0.2476 3.9258 0.1120", "O 1.6318 0.8613 3.4243", "O 2.6180 4.3202 1.7937", "O 2.1859 3.4521 4.4058", "O 2.0639 1.7294 0.8121"], "static_permittivity_in_r2SCAN_xx_yy_zz": [19.8, 18.3, 15.0], "supercells": {"small": {"atoms": 96, "nearest_image_Å": 10.6}, "main": {"atoms": 144, "nearest_image_Å": 12.4, "matrix": [[-1, 2, -1], [1, 2, 1], [2, -1, -1]], "k_point": [0.23, -0.23, -0.208]}, "large": {"atoms": 288, "nearest_image_Å": 15.9}}}, "notes_on_the_results": {"notes_with_values_in_HSE06_unless_they_name_another_method": ["Al_Hf–Y_Hf(0) has more of the host's atoms off their sites than at -2, so its further carriers may be held by the rearranged host as much as by the defect.", "Al_Hf–Y_Hf(+1) has a state in which atoms of the host have joined or left their sites to take the further holes, which isn't counted. It would lie under the less positive charges for a Fermi level below 0.28 eV.", "Al_Hf(+1) has a state in which atoms of the host have joined or left their sites to take the further holes, which isn't counted. It would lie under the less positive charges for a Fermi level below 1.15 eV. The state that is given lies 0.98 eV above it.", "Al_Hf(+2) has a state in which atoms of the host have joined or left their sites to take the further holes, which isn't counted. It would lie under the less positive charges for a Fermi level below 0.94 eV.", "Y_Hf(+1) has a state in which atoms of the host have joined or left their sites to take the further holes, which isn't counted. It would lie under the less positive charges for a Fermi level below 0.79 eV. The state that is given lies 0.87 eV above it.", "Y_Hf(+2) has a state in which atoms of the host have joined or left their sites to take the further holes, which isn't counted. It would lie under the less positive charges for a Fermi level below 0.56 eV.", "In HSE06 the host traps a hole by itself, 0.10 eV from the band's edge, so a further one that a defect holds no more than 0.05 eV deeper isn't counted."]}, "run_times": ["search of many r²SCAN relaxations, four at a time, in the small cell, 8 runs (96 atoms): 1,581 to 4,295 s each on 16 vCPUs (AMD EPYC).", "r²SCAN relaxation, in the main cell, 29 runs: 71 to 382 s each on 8 vCPUs (AMD EPYC, Intel Xeon).", "HSE06 band edges, in the primitive cell (12 atoms): 17 s on 32 vCPUs (AMD EPYC).", "r²SCAN band edges, in the primitive cell, 2 runs (12 atoms): 8 to 42 s each on 32 vCPUs (AMD EPYC).", "HSE06 relaxation, in the main cell, 27 runs: 7 to 35 s each on one H100.", "HSE06 relaxation, in the main cell, which ended unfinished: 50 s on one H100.", "r²SCAN relaxation, in the large cell: 94 s on 32 vCPUs (AMD EPYC).", "r²SCAN relaxation, in the large cell, 2 runs: 7 to 9 s each on one H100.", "PBE0 relaxation, in the main cell, 3 runs: 6 to 7 s each on one H100.", "PBE0 band edges, in the primitive cell (12 atoms): 15 s on 32 vCPUs (AMD EPYC)."]}